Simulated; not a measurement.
{"formula": "YSc2AgN", "space_group": "P4/mmm", "property": "electric field gradients and quadrupole couplings", "method": {"name": "r²SCAN", "program": "dft", "known_error": "In our tests on 74 crystals, none a known magnet or with a U, 83 quadrupole couplings lay typically 10% from the measured ones, but small ones can be far off, and in four salts with nearly degenerate d orbitals Fe's Mössbauer splittings were mostly 1.6 to 3 times too large."}, "notes": ["The gradients are for atoms at rest. Vzz is the tensor's principal value of largest size. A coupling is the size of eQVzz/h, for the isotope's tabulated quadrupole moment Q (Stone, IAEA, INDC(NDS)-0833, 2021).", "The gradients are those of the magnetic state, whose order, uneven filling of the orbitals or slight distortion can give a site a gradient or an asymmetry that the structure's symmetry forbids. Where it makes a site's atoms differ, the largest is given. An NQR line leaves out the hyperfine field of that order, which would split it."], "caution": "Some of these results are doubtful; see the notes after them.", "values": {"sites": {"Y": {"Vzz_1e21_V_per_m2": -9.91, "asymmetry": 0.0}, "Sc": {"Vzz_1e21_V_per_m2": -8.22, "asymmetry": 0.04, "Vzz_axis": "at right angles to c (towards a neighbouring N)", "isotope": "45Sc", "quadrupole_coupling_size_MHz": 43.7, "highest_NQR_line_MHz": 9.37}, "Ag": {"Vzz_1e21_V_per_m2": -5.52, "asymmetry": 0.0}, "N": {"Vzz_1e21_V_per_m2": 0.52, "asymmetry": 0.0, "isotope": "14N", "quadrupole_coupling_size_MHz": 0.257, "highest_NQR_line_MHz": 0.193}}}, "structure": {"cell": {"a": 4.41, "c": 4.836}, "sites": [["Y", "1a", 0, 0, 0], ["Sc", "2e", 0, 0.5, 0.5], ["Ag", "1c", 0.5, 0.5, 0], ["N", "1b", 0, 0, 0.5]], "relaxed_in": "r²SCAN", "starting_structure": "a calculated one from the Alexandria database"}, "ground_state": {"method": "r²SCAN", "program": "dft", "energy_above_hull_meV_per_atom": 70, "magnetic_order": "ferromagnetic"}, "notes_on_the_results": {"notes": ["Among the atoms of Sc, Vzz lies along 2 different directions.", "At Y, Ag and N, a coarser mesh of k-points may change the gradient by up to a quarter, or by 0.04 × 10²¹ V/m² where it is small.", "The remaining notes are on the crystal's structure and ground state.", "DFT often gives a metal weak moments that the real one lacks, so this one's may not be real."]}, "run_times": {"this_property": ["r²SCAN single point with electric field gradients (5 atoms, 4,056 k-points, spin-polarised): 23 s on 16 vCPUs (AMD EPYC).", "r²SCAN single point with electric field gradients (5 atoms, 1,936 k-points, spin-polarised): 57 s on 4 vCPUs (AMD EPYC).", "Together these used 9.9 vCPU-minutes."]}}